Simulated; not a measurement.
{"formula": "Sr2Ta2O7", "space_group": "Cmcm", "property": "quasiparticle band gap", "method": {"name": "G₀W₀ from r²SCAN, without phonons or spin–orbit coupling, but for the values that name the coupling", "program": "dft", "known_error": "In our tests on 47 oxides of early transition metals, G₀W₀ from r²SCAN was nearly always too wide: by 0.3 eV on average against ten band gaps, and by 1.2 against 37 edges of absorption. With Ti, V or Cr that is probably partly because our basis is incomplete."}, "notes": ["For the gap with spin–orbit coupling, each band edge is moved as the coupling moves it in r²SCAN.", "Excitons absorb light below this gap: by some tens of meV in a covalent semiconductor, by up to several tenths of an eV in an oxide, and by 1 to 4 eV where molecular ions or separate groups, such as NO₂⁻ or VO₄³⁻, hold them.", "The DFT code gives the quasiparticle levels, and our own scripts extrapolate them in plane waves and k-points and interpolate them onto a denser mesh of k-points.", "Coordinates of k are in the reciprocal axes of the conventional cell."], "caution": "Some of these results are doubtful; see the notes after them.", "structure": {"cell": {"a": 3.958, "b": 27.316, "c": 5.702}, "sites": [["Sr", "4c", 0, 0.2865, 0.25], ["Sr", "4c", 0, 0.5533, 0.25], ["Ta", "4c", 0, 0.1597, 0.25], ["Ta", "4c", 0, 0.945, 0.25], ["O", "4a", 0, 0, 0], ["O", "4c", 0, 0.453, 0.25], ["O", "4c", 0, 0.6493, 0.25], ["O", "8f", 0, 0.0992, 0.0079], ["O", "8f", 0, 0.2063, 0.0119]], "relaxed_in": "r²SCAN", "starting_structure": "a calculated one from the Materials Project"}, "values": {"band_gap_eV": 5.07, "gap_type": "indirect, but nearly direct", "valence_top_at": "near k = (0.17, 0, 0)", "conduction_bottom_at": "Γ", "least_direct_gap_eV": 5.09, "least_direct_gap_at": "Γ", "numerical_error_eV": 0.08, "quasiparticle_weight_at_valence_top": 0.76, "quasiparticle_weight_at_conduction_bottom": 0.82, "gap_between_the_same_states_in_r²SCAN_eV": 3.48, "gap_between_the_same_states_with_bare_exchange_eV": 13.4, "band_gap_with_spin_orbit_eV": 5.03, "least_direct_gap_with_spin_orbit_eV": 5.05}, "measured": ["Measured: band gap 4.6 eV (powder).", "Measured: band gap 4.6 eV.", "Measured: band gap 4.5 eV.", "Measured: band gap 4.55 eV (powder)."], "ground_state": {"method": "r²SCAN", "program": "dft", "energy_above_hull_meV_per_atom": 0, "band_gap_eV": 3.48, "band_gap_with_spin_orbit_eV": 3.43, "magnetic_order": "none"}, "notes_on_the_results": {"notes": ["At their nearest, the two edges' k-points lie 0.26 Å⁻¹ apart.", "Other k-points, in another valley or along a flat band, lie so near an edge in energy that whether the gap is direct is too close to tell. Taken at face value, the valence band is 0.01 eV lower at a point near k = (0.33, 0, 0) than at a point near k = (0.17, 0, 0).", "In r²SCAN the valence-band top is at Γ, where G₀W₀'s band is too near its own top to tell which is higher.", "On 15 k-points, with the screening and the empty bands cut off at 100 eV, G₀W₀'s gap is an unconverged 4.74 eV. Extrapolating the mesh, from 6 and 15 points, changes that by −0.01 eV. Extrapolating the basis, by runs with harder PAW files and cutoffs of up to 260 eV on a coarser mesh, and by a remainder that is fitted to higher cutoffs in small cells, changes it by +0.34 eV. An edge lies between the mesh's points, where the correction is interpolated. The numerical error is about ±0.08 eV, mostly from the basis."]}, "run_times": {"this_property": ["G₀W₀@r²SCAN quasiparticle energies with their ground state, 2 runs (22 atoms, 788 bands, 100 eV screening cutoff): 36 s (6 k-points) and 50 s (2×2×2 k-mesh) on 4 vCPUs (Intel Xeon).", "G₀W₀@r²SCAN quasiparticle energies with their ground state, 3 runs (22 atoms): from 16 s (15 k-points, 788 bands, 100 eV screening cutoff) to 93 s (2×2×2 k-mesh, 1,599 bands, 165 eV screening cutoff) on 16 vCPUs, summing to 2.4 min.", "G₀W₀@r²SCAN quasiparticle energies with their ground state (22 atoms, 2×2×2 k-mesh, 3,050 bands, 260 eV screening cutoff): 3.2 min on 60 vCPUs (AMD EPYC).", "r²SCAN single point with band energies (22 atoms, 40 k-points, bands at 7 k-points): 14 s on 4 vCPUs (Intel Xeon 6975P-C).", "r²SCAN+SOC single point with band energies (22 atoms, 40 k-points, with a search for the band edges over many further k-points): 13 s on 16 vCPUs (AMD EPYC).", "Together these used 4.0 vCPU-hours."]}}